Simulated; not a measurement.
{"formula": "SnBiSb2", "space_group": "P4/mmm", "property": "relaxed structure and formation energy", "method": {"name": "r²SCAN+rVV10", "program": "dft"}, "notes": ["A learned potential took the relaxation's first steps, and DFT finished it. No distortion of lower symmetry was looked for, except any that an order of spins or orbitals brings, so the crystal may be unstable against one.", "The values with spin–orbit coupling rest on a further run, with no atom moved. All the others leave it out. In our tests on four compounds of Pb, formation energies lay 0.12 eV per atom below measured enthalpies on average without the coupling, and 0.03 below with it.", "The hull is built from a list of measured and predicted phases of these elements, in the same method. Most of those were relaxed by a learned potential and then loosely by DFT, which in a few left the potential's cell as it was.", "Without spin–orbit coupling, which lowers free atoms of Tl, Pb, Bi and Po, the cohesive energy is too high.", "A label such as Sb1 counts that element's sites, in the structure's order.", "Our list of phases has no other structure of this formula, so none was compared."], "structure": {"cell": {"a": 4.396, "c": 6.226}, "sites": [["Sn", "1a", 0, 0, 0], ["Bi", "1d", 0.5, 0.5, 0.5], ["Sb", "1b", 0, 0, 0.5], ["Sb", "1c", 0.5, 0.5, 0]], "relaxed_in": "r²SCAN+rVV10", "before_relaxation": {"source": "a calculated one from the Alexandria database", "space_group": "P4/mmm", "cell": {"a": 4.493, "c": 6.202}, "sites": [["Sn", "1a", 0, 0, 0], ["Bi", "1d", 0.5, 0.5, 0.5], ["Sb", "1b", 0, 0, 0.5], ["Sb", "1c", 0.5, 0.5, 0]]}}, "values": {"formation_energy_eV_per_atom": 0.027, "energy_above_hull_meV_per_atom": null, "cohesive_energy_eV_per_atom": 2.87, "band_gap_eV": 0.0, "states_at_fermi_level_per_eV_per_atom": null, "unenhanced_sommerfeld_coefficient_mJ_per_K2_per_mol_of_atoms": null, "density_g_per_cm3": 7.88, "volume_Å3_per_atom": 30.08, "magnetic_order": "none", "formation_energy_with_spin_orbit_eV_per_atom": 0.048, "band_gap_with_spin_orbit_eV": 0.0, "states_at_fermi_level_with_spin_orbit_per_eV_per_atom": null, "dimensions_of_bonding": 3, "is_polar": false, "nearest_neighbours_Å": {"Bi–Sb": 3.11, "Sn–Sb": 3.11}, "neighbours": {"Sn": "6 Sb at 3.11 Å [octahedron]", "Bi": "6 Sb at 3.11 Å [octahedron]", "Sb1": "4 Bi at 3.11 Å and 2 Sn at 3.11 Å", "Sb2": "4 Sn at 3.11 Å and 2 Bi at 3.11 Å"}, "lowest_mixture_of_other_formulas": null, "energy_above_that_mixture_meV_per_atom": null}, "notes_on_the_results": {"notes": ["The formation energy is relative to grey Sn, rhombohedral Bi and rhombohedral Sb.", "No moments survive from a start with parallel spins.", "No value is given for the states at the Fermi level or the Sommerfeld coefficient, since the k-mesh may be too coarse for them."], "on_the_method": {"known_error": "On compounds with a large volume per atom in our tests, it missed measured formation enthalpies by 0.06 eV per atom and volumes by 1.7% on average. Its competing phases and elements may have used any of our builds. Put on one zero, their energies agreed within 0.13 meV per atom in nine of ten, but about one magnetic run in fifty ended in another state."}}, "run_times": {"relaxation_and_ground_state": ["The learned potential PET-MAD, first guess at the structure, which DFT may not use (4 atoms): 9 s on 4 vCPUs (AMD EPYC).", "r²SCAN+rVV10 single point, 3 runs (4 atoms): from 8 s (72 k-points, spin-polarised) to 11 s (256 k-points, spin-polarised, light settings) on 4 vCPUs (Intel Xeon), summing to 27 s.", "r²SCAN+rVV10 relaxation (4 atoms, 294 k-points, 4 steps): 13 s on 4 vCPUs (Intel Xeon).", "r²SCAN+rVV10 relaxation (4 atoms, 1,694 k-points, 4 steps): 8 s on 16 vCPUs (AMD EPYC).", "r²SCAN+rVV10 single point with band energies (4 atoms, 392 k-points, bands at 186 k-points): 15 s on 4 vCPUs (Intel Xeon).", "r²SCAN+rVV10 single point with density of states (4 atoms, 1,521 k-points): 34 s on 4 vCPUs (Intel Xeon).", "r²SCAN+rVV10+SOC single point with density of states (4 atoms, 1,521 k-points): 29 s on 16 vCPUs (Intel Xeon).", "Together these used 16 vCPU-minutes."]}}